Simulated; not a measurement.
{"formula": "HfNiCu", "space_group": "I4mm", "property": "orbital make-up of the electronic states", "method": {"name": "r²SCAN, with Löwdin's projections of the states", "program": "our DFT code", "known_error": "In our tests on 61 crystals, our DFT code and VASP agreed within 0.05 eV on a centre and 1 point on a share nine times in ten, but another choice of orbitals often changes a share by 10 to 60% of itself, and typically moves a centre by 0.1 eV, or by 0.3 for an early metal's d and 0.7 for a metal's p."}, "notes": ["Our DFT code projects the states on free atoms' orbitals, made orthogonal by Löwdin's method, and our own script averages over energy, so counts and shares are approximate.", "A shell's centre is the mean energy of the middle 80% of its filled states, over all its element's atoms, and its marks are the means around their 10% and 90% points. Its count includes its share of the bonds, so a formally empty shell has one too.", "Energies are from the Fermi level, and states are counted down to −12 eV, or −17 for Hf 5d. A shell may have gaps between its marks, so its centre is a mean and needn't be a level. Weight in a distant band can pull a mark far out, and the centre too.", "Densities of states are of both spins, and are converged to about 5%, except beside narrow peaks and in dips. Those at the Fermi level are averaged over about 0.1 eV, so beside a steep edge they take in its tail.", "The rest of the states lies in shells that aren't named, such as most elements' outer s, or in no orbital, as between the atoms. Most metals' empty p shells aren't projected on, so their neighbours' counts and shares take in part of that weight.", "These states are calculated without spin–orbit coupling, which would split Hf 5d."], "values": {"filled_shells": {"Hf 5d": {"electrons_per_atom": 3.3, "centre_eV": -2.79, "lower_mark_eV": -5.0, "upper_mark_eV": -0.7}, "Ni 3d": {"electrons_per_atom": 8.8, "centre_eV": -2.0, "lower_mark_eV": -3.4, "upper_mark_eV": -1.1}, "Cu 3d": {"electrons_per_atom": 9.6, "centre_eV": -3.62, "lower_mark_eV": -4.4, "upper_mark_eV": -2.2}}, "states_at_the_fermi_level_per_eV_per_atom": 0.37, "mean_states_per_eV_per_atom_in_ranges_from_the_fermi_level": {"−1.5 to 0 eV": 0.69, "−0.3 to 0 eV": 0.35, "0 to 0.3 eV": 0.37, "0 to 1.5 eV": 0.39}, "shares_at_the_fermi_level_percent": {"Hf 5d": 42, "Ni 3d": 27, "Cu 3d": 3, "the rest": 28}, "states_at_the_fermi_level_per_eV_per_atom_of_its_element": {"Hf 5d": 0.46, "Ni 3d": 0.29, "Cu 3d": 0.037}}, "structure": {"cell": {"a": 3.259, "c": 8.112}, "sites": [["Hf", "2a", 0, 0, 0], ["Ni", "2a", 0, 0, 0.3381], ["Cu", "2a", 0, 0, 0.676]], "relaxed_in": "r²SCAN", "starting_structure": "a calculated one from the Alexandria database"}, "ground_state": {"method": "r²SCAN", "program": "our DFT code", "energy_above_hull_meV_per_atom": 45, "magnetic_order": "none"}, "notes_on_the_results": {"notes": ["Within 1.5 eV of the Fermi level the density of states, per eV and atom and averaged over about 0.1 eV, is highest (2.06) at the lower end of that range. Within 1.5 eV of the Fermi level it is lowest (0.26) at +0.55 eV.", "The remaining notes are on the crystal's structure and ground state.", "The crystal lies 45 meV per atom above another structure of this formula, one built by analogy with a form of ScNiCu, in space group Cmcm."]}, "run_times": {"this_property": ["Our DFT code, r²SCAN single point with density of states (3 atoms, 12×12×12 k-mesh, 22×22×22 k-mesh for the density of states): 82 s on 4 vCPUs (Intel Xeon)."]}}